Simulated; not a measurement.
{"formula": "WFe5Ir6", "space_group": "Immm", "property": "electric field gradients and quadrupole couplings", "method": {"name": "r²SCAN", "program": "dft", "known_error": "These runs use the DFT code's usual PAW data, as the ground state did."}, "notes": ["The gradients are for atoms at rest. Vzz is the tensor's principal value of largest size. A coupling is the size of eQVzz/h, for the isotope's tabulated quadrupole moment Q (Stone, IAEA, INDC(NDS)-0833, 2021). A site's number counts its element's sites in the structure's order.", "Spin–orbit coupling is left out, which can move the gradients at and beside W and Ir. In our tests it moved some heavy elements' by next to nothing, and Bi's in Bi₂Se₃ by over half.", "At W, Fe1, Fe2 and Fe3, a coarser mesh of k-points may change the gradient by up to a quarter, or by 0.04 × 10²¹ V/m² where it is small.", "We haven't compared a gradient at W with measurement, so the known error doesn't cover it.", "The gradients are those of the magnetic state, whose order, uneven filling of the orbitals or slight distortion can give a site a gradient or an asymmetry that the structure's symmetry forbids. Where it makes a site's atoms differ, the largest is given. An NQR line leaves out the hyperfine field of that order, which would split it.", "The remaining notes are on the crystal's structure and ground state.", "r²SCAN puts the magnetic metals Cr, Fe and Co too low in energy beside many of their compounds, so one that has been made can seem unstable, most of all where that element is among its competing phases.", "r²SCAN can give a metal moments that are too large, or that the real one lacks, and can choose the wrong order."], "caution": "Some of these results are doubtful; see the notes after them.", "values": {"sites": {"W": {"Vzz_1e21_V_per_m2": 5.06, "asymmetry": 0.47}, "Fe1": {"Vzz_1e21_V_per_m2": 1.59, "asymmetry": 0.37}, "Fe2": {"Vzz_1e21_V_per_m2": 1.41, "asymmetry": 0.91}, "Fe3": {"Vzz_1e21_V_per_m2": 3.05, "asymmetry": 0.77}, "Ir1": {"Vzz_1e21_V_per_m2": 10.7, "asymmetry": 0.36, "Vzz_axis": "along b", "isotope": "191Ir", "quadrupole_coupling_size_MHz": 211, "highest_NQR_line_MHz": 108}, "Ir2": {"Vzz_1e21_V_per_m2": 12.9, "asymmetry": 0.13, "Vzz_axis": "along b", "isotope": "191Ir", "quadrupole_coupling_size_MHz": 254, "highest_NQR_line_MHz": 127}}}, "structure": {"cell": {"a": 3.94, "b": 7.024, "c": 11.782}, "sites": [["W", "2a", 0, 0, 0], ["Fe", "2d", 0.5, 0, 0.5], ["Fe", "4i", 0, 0, 0.3264], ["Fe", "4j", 0.5, 0, 0.1581], ["Ir", "4h", 0, 0.2394, 0.5], ["Ir", "8l", 0, 0.255, 0.1675]], "relaxed_in": "r²SCAN", "starting_structure": "a calculated one from the Alexandria database"}, "ground_state": {"method": "r²SCAN", "program": "dft", "energy_above_hull_meV_per_atom": 61, "magnetic_order": "antiferromagnetic"}, "notes_on_the_results": {"notes": ["By Löwdin's projections in the DFT code, Ir1's d orbitals hold 8.05 electrons, and dxy + dx²−y² − (dxz + dyz)/2 − dz² is −0.02, with z along the axis of Vzz; Ir2's d orbitals hold 8.07 electrons, and dxy + dx²−y² − (dxz + dyz)/2 − dz² is −0.06, with z along the axis of Vzz. These counts move charge from anions to cations, so they compare only between sites with like neighbours, and to about 0.03 electron. A positive imbalance makes Vzz more positive, but uneven p orbitals, which aren't counted, often outweigh it.", "The gradient at Ir1 and Ir2 is less sure than the known error says.", "Where the asymmetry is near 1, Vzz's sign and axis say little.", "The remaining notes are on the crystal's structure and ground state.", "In its magnetic order, a distortion strains the crystal by up to 0.2% and shifts atoms by up to 0.03 Å, which is averaged out in the structure that is given."]}, "run_times": {"this_property": ["r²SCAN single point with electric field gradients (24 atoms, 567 k-points, spin-polarised): 3.8 min on 16 vCPUs (Intel Xeon).", "r²SCAN single point with electric field gradients on a coarser k-mesh as a check (24 atoms, 294 k-points, spin-polarised): 2.8 min on 16 vCPUs (Intel Xeon).", "r²SCAN single point (24 atoms, 320 k-points, spin-polarised): 3.6 min on 16 vCPUs (Intel Xeon).", "Together these used 2.7 vCPU-hours."]}}